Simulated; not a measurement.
{"formula": "Ag2RuF8", "space_group": "C2/m", "property": "surface energy and work function", "of": {"face": "(1 1 0)", "termination": "half a plane of Ag, with half a plane of F at 0.12 Å, half a plane of F at 1.38 Å, half a plane of Ag at 1.50 Å and F at 2.18 Å beneath it as cut"}, "method": {"name": "r²SCAN on a slab", "program": "dft"}, "notes": ["The cut isn't flat, but goes round some atoms.", "The cut breaks 11.0 Ag–F (2.26 to 2.48 Å) bonds per nm², for the two new faces together.", "The slab is bare and stoichiometric. A learned potential (PET-OMat) chose its cut and starting positions, from which r²SCAN relaxed it.", "The remaining notes are on the crystal's structure and ground state.", "Without a U, r²SCAN can turn an insulating oxide or halide with moments into a metal.", "r²SCAN can give a metal moments that are too large, or that the real one lacks, and can choose the wrong order."], "caution": "Some of these results are doubtful; see the notes after them.", "structure": {"cell": {"a": 9.942, "b": 7.578, "c": 4.384, "beta": 91.17}, "sites": [["Ag", "4i", 0.3758, 0, 0.2441], ["Ru", "2a", 0, 0, 0], ["F", "4i", 0.1488, 0, 0.271], ["F", "4i", 0.395, 0, 0.7448], ["F", "8j", 0.0859, 0.1765, 0.7785]], "relaxed_in": "r²SCAN", "starting_structure": "a calculated one from the Alexandria database", "slab": {"atoms": 44, "thickness_A": 12.1, "surface_cell": {"a": 4.38, "b": 12.5, "gamma": 89.1}}}, "values": {"surface_energy_J_per_m2": null, "work_function_eV": null}, "ground_state": {"method": "r²SCAN", "program": "dft", "energy_above_hull_meV_per_atom": 42, "magnetic_order": "antiferromagnetic", "kind_of_order_is_decided_in_this_method": false}, "notes_on_the_results": {"notes": ["More than 3.5 Å below the face, neighbouring atoms move 1.0 Å against each other as the slab relaxes, so it may no longer be a piece of this crystal. So its figures are unreliable, and none is given as a value.", "The remaining notes are on the crystal's structure and ground state.", "The magnetic order is undecided, since the lowest states are too close to rank with confidence.", "The ground state leaves out spin–orbit coupling, which is strong on Ru, and can change or remove the moments, and with them the order and any gap."], "on_the_method": {"known_error": "None applies, since it gives no value."}}, "run_times": {"this_property": ["The learned potential PET-OMat, first guess at the structure, which DFT may not use (22 atoms): 11 s on 4 vCPUs (AMD EPYC).", "The learned potential PET-OMat, screening and relaxations of candidate slabs, 4 runs: from 91 s (at most 96 atoms, 1 face) to 10 min (at most 96 atoms, 10 faces) on 16 vCPUs (AMD EPYC), summing to 21 min.", "r²SCAN relaxation in a fixed cell, 3 runs (spin-polarised, cell with vacuum): from 6.0 min (66 atoms, 20 k-points, 6 steps) to 22 min (44 atoms, 27 k-points, 13 steps) on 16 vCPUs (Intel Xeon), summing to 34 min.", "r²SCAN single point, 6 runs (spin-polarised): from 35 s (22 atoms, 720 k-points) to 11 min (44 atoms, 65 k-points, cell with vacuum) on 16 vCPUs, summing to 23 min.", "Together these used 21 vCPU-hours.", "These runs were for 3 cuts of its faces together."]}}